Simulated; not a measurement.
{"what": "The passage of one K atom through monolayer 1H-WS₂ with one W vacancy.", "series": ["Metals through monolayer 1H-WS₂ with one W vacancy (the metal changes)", "K through openings in monolayer 1H-WS₂ (the opening changes)", "K through sheets with one metal vacancy (the sheet changes)"], "method": "Plane-wave PAW DFT in our DFT code, with a smooth cutoff about 330 eV, Gaussian smearing of 0.01 eV, a dipole correction and a search for lower electronic states at each minimum and top. Structures, and every value that names no other method, are from r²SCAN+rVV10 on Γ alone, at its own lattice constant. The values of HSE06+rVV10, rev-vdW-DF2, RPBE are single points at those structures, and not their own minima or saddles. HSE06's rVV10 has our DFT code's own fitted damping. RPBE has no dispersion. Each value under energies includes the change that r²SCAN+rVV10 gave on a Γ-centred 3×3 k-mesh. The periodic cell is neutral, with one guest, and the sheet free-standing, with no substrate, metal film or field. Energies are static, with no zero-point or thermal terms, and with collinear spin and no spin–orbit coupling.", "search": "The learned potential PET-MAD-S 1.6 proposed the structures: it dropped the atom on up to ten spots of each face (or of one, where they're alike) and put it at 16 random places in the sheet, all within 2.4 Å of the defect's middle, and relaxed 3 ways through, of which 1 had its minima relaxed in DFT. The minima and tops given here were then relaxed in r²SCAN+rVV10, with every atom free and the cell fixed, the tops by a climbing elastic band. The atom was also dropped into the widest channel in r²SCAN+rVV10 itself. The path is the lowest over all those hops, which may be joined through copies by symmetry. Hops that looked far lower than the highest weren't climbed. No path was tried on which the atom stays behind in place of one of the sheet's, so a lower route may exist.", "lab_check": "The barriers are unchecked, as we found no measured one for a metal's passage through a known opening. Against related measurements, mostly on supported sheets or bulk crystals, r²SCAN+rVV10 missed two of our marks. Taking a top under the free atom's energy plus 0.3 eV as passable, it gave 4 of 5 reported outcomes (3 of them inferred with DFT's help), but not the only one that was blocked, Au at bilayer silica. For K on graphene it gave a binding 46% (0.46 eV) stronger, and a height just over 7% lower, than those on graphite, against marks of 25% and 7%. It met our marks on 6 bond lengths in graphene's holes (1.2% off on average; 4 are EXAFS fits of N-doped carbon powders) and on adatoms' sites and magnetism (5 of 6 right, but not Co's site).", "known_errors": "The search can miss a lower path or minimum. A second one, with other random starts and twice the effort, moved 5 of 58 random cases' barriers by over 0.1 eV: one down by 0.4 eV (53%), and four up by 8 to 14%. Another learned potential led DFT to a barrier over 0.1 eV lower in 2 of 27 (by 4 to 5%), and to such a deeper minimum in 1 of 28 (by 7% of its binding). Cells about twice as large moved 10 barriers by 0.05 eV on average (1.5% of their mean, but 45% of the smallest), and their binding energies by up to 7%, though the cases that depend most on the k-mesh weren't among them. In 4 cases VASP, on the same structures, differed by up to 0.02 eV in the barrier (at most 8%) and up to 0.13 eV in the binding energy (29% of that one).", "definitions": "A minimum counts if the guest has pulled none of the sheet's atoms from its place and lies within 3.2 Å of the defect's axis, or else only where no other was found. A landing is the lowest such one that an atom dropped from that side relaxed into, which can lie within the sheet, or at which the proposed paths stopped at over 2.1 Å from the middle on that side, if the way from there has the same top. A barrier is the path's top over that landing, so it leaves out the energy to get away again afterwards. The binding energy is the free atom's and the empty sheet's, less that of the deepest minimum that counts, which needn't lie on the path. A height is over the sheet's middle plane, as that lies about the atom. The solid metal is bcc K.", "empty_sheet": {"cell": "W26S54", "unstrained_lattice_constant_A": 3.17, "faces_are_alike": true, "widest_straight_channel_radius_to_the_nuclei_A": 1.91, "cell_moment_muB": {"r²SCAN+rVV10": 0.0, "HSE06+rVV10": 0.0, "rev-vdW-DF2": 0.0, "RPBE": 0.0}, "highest_filled_and_lowest_empty_level_from_the_upper_vacuum_eV": {"r²SCAN+rVV10": [-5.85, -5.22], "HSE06+rVV10": [-6.18, -5.13]}, "about": "This is the lowest form that was found from starts near the plain cut. One whose atoms have hopped to other sites could be lower.", "largest_move_as_the_opening_relaxed_A": 0.09}, "free_atom_moment_muB": {"r²SCAN+rVV10": 1.0, "HSE06+rVV10": 1.0, "rev-vdW-DF2": 1.0, "RPBE": 1.0}, "energies": {"barrier_from_above_eV": {"r²SCAN+rVV10": 3.07, "HSE06+rVV10": 2.76, "rev-vdW-DF2": 2.94, "RPBE": 3.25}, "binding_energy_eV": {"r²SCAN+rVV10": 3.4, "HSE06+rVV10": 3.46, "rev-vdW-DF2": 3.04, "RPBE": 2.66}, "top_over_the_free_atom_eV": {"r²SCAN+rVV10": -0.33, "HSE06+rVV10": -0.69, "rev-vdW-DF2": -0.1, "RPBE": 0.58}, "deepest_minimum_over_the_solid_metal_eV": {"r²SCAN+rVV10": -2.48}, "top_over_the_solid_metal_eV": {"r²SCAN+rVV10": 0.59}, "deepest_minimum_over_an_adatom_on_the_perfect_sheet_eV": {"r²SCAN+rVV10": -1.92, "HSE06+rVV10": -2.05, "rev-vdW-DF2": -1.86, "RPBE": -1.91}, "top_over_an_adatom_on_the_perfect_sheet_eV": {"r²SCAN+rVV10": 1.15, "HSE06+rVV10": 0.71, "rev-vdW-DF2": 1.08, "RPBE": 1.33}}, "agreement": {"barrier_from_above": "The 4 functionals span 0.49 eV (16% of r²SCAN+rVV10's value), and agree on the sign.", "binding_energy": "The 4 functionals span 0.80 eV (24% of r²SCAN+rVV10's value), and agree on the sign.", "top_over_the_free_atom": "The 4 functionals span 1.27 eV (385% of r²SCAN+rVV10's value), and differ in sign."}, "rates": {"about": "log₁₀ of the passages a second of an atom at the upper landing, by Arrhenius's law with an assumed, and not calculated, attempt frequency of 10¹³ per second. It leaves out getting away on the far side, and the atom's leaving by easier ways.", "at_100_C": {"r²SCAN+rVV10": -28.5, "HSE06+rVV10": -24.3, "rev-vdW-DF2": -26.7, "RPBE": -30.9, "spread_in_decades": 6.6}, "at_400_C": {"r²SCAN+rVV10": -10.0, "HSE06+rVV10": -7.7, "rev-vdW-DF2": -9.0, "RPBE": -11.3, "spread_in_decades": 3.7}}, "landing_from_above": {"height_A": 3.9, "nearest_neighbours_A": {"S": [3.05, 3.05, 3.06]}, "guest_hirshfeld_moment_muB": 0.0, "guest_bader_charge_e": 0.89, "largest_move_of_a_sheet_atom_A": 0.1, "cell_moment_muB": {"r²SCAN+rVV10": 1.0, "HSE06+rVV10": 1.0, "rev-vdW-DF2": 1.0, "RPBE": 1.0}, "highest_filled_and_lowest_empty_level_from_the_upper_vacuum_eV": {"r²SCAN+rVV10": [-4.47, -4.16], "HSE06+rVV10": [-4.71, -4.06]}}, "top_of_the_path": {"height_A": 1.61, "nearest_neighbours_A": {"S": [2.59, 2.59, 2.59], "W": [3.69, 3.69, 3.73, 3.74, 3.79, 3.79]}, "guest_hirshfeld_moment_muB": 0.01, "guest_bader_charge_e": 0.76, "largest_move_of_a_sheet_atom_A": 0.8, "cell_moment_muB": {"r²SCAN+rVV10": 1.0, "HSE06+rVV10": 1.0, "rev-vdW-DF2": 1.0, "RPBE": 1.0}, "highest_filled_and_lowest_empty_level_from_the_upper_vacuum_eV": {"r²SCAN+rVV10": [-5.34, -5.01], "HSE06+rVV10": [-5.58, -4.92]}, "energy_of_bending_the_sheet_alone_eV": 2.44}, "path": {"about": "From above to below, in r²SCAN+rVV10, without the finer mesh. Energies count from the landing from above, and the images' include the smearing's entropy.", "steps": [{"minimum_eV": 0.0, "height_A": 3.9, "nearest_neighbours_A": {"S": [3.05, 3.05, 3.06]}}, {"hop": "climbed", "top_eV": 3.09, "images_height_A": [3.9, 3.58, 3.02, 2.33, 1.61, 0.81, 0.43, -0.0], "images_eV": [0.0, 0.26, 1.18, 2.49, 3.09, 2.75, 2.63, 2.62], "images_cell_moment_muB": [1.0, 1.0, 1.0, 1.0, 1.0, 1.0, 1.0, 1.0]}, {"minimum_eV": 2.62, "height_A": -0.0, "nearest_neighbours_A": {"S": [2.72, 2.72, 2.72, 2.72, 2.73, 2.73], "W": [3.31, 3.31, 3.31, 3.31, 3.33, 3.33]}}, {"hop": "a copy of another by symmetry", "top_eV": 3.09, "images_height_A": [0.0, -0.43, -0.81, -1.61, -2.33, -3.02, -3.58, -3.9], "images_eV": [2.62, 2.63, 2.75, 3.09, 2.49, 1.18, 0.26, 0.0], "images_cell_moment_muB": [1.0, 1.0, 1.0, 1.0, 1.0, 1.0, 1.0, 1.0]}, {"minimum_eV": 0.0, "height_A": -3.9, "nearest_neighbours_A": {"S": [3.05, 3.05, 3.06]}}], "crosses_this_far_from_the_axis_A": 0.0}, "structures": {"about": "Cartesian positions in Å, from r²SCAN+rVV10, of the guest and of 24 of the sheet's atoms about its way.", "cell": [[14.265, 8.236, 0.0], [-14.265, 8.236, 0.0], [0.0, 0.0, 17.0]], "empty": ["W 3.18 -0.07 0.00", "S 4.80 -0.94 1.56", "S 4.80 -0.94 -1.56", "S -3.12 1.80 1.54", "S -3.12 1.80 -1.54", "S 1.66 -0.96 1.56", "S 1.66 -0.96 -1.56", "W -1.53 2.79 0.00", "S 0.00 1.92 1.56", "S 0.00 1.91 -1.56", "S -1.59 4.62 1.56", "S -1.59 4.62 -1.56", "W 1.53 2.79 0.00", "S 3.12 1.80 1.54", "S 3.12 1.80 -1.54", "S 1.59 4.62 1.56", "S 1.59 4.62 -1.56", "W -1.65 -2.72 0.00", "S 0.00 -3.61 1.54", "S 0.00 -3.61 -1.54", "W 1.65 -2.72 0.00", "W -3.18 -0.07 0.00", "S -1.66 -0.96 1.56", "S -1.66 -0.96 -1.56"], "landing_from_above": ["K -0.04 -0.02 3.92", "W 3.20 -0.02 0.03", "S 4.81 -0.94 1.57", "S 4.78 -0.93 -1.55", "S -3.12 1.79 1.53", "S -3.11 1.80 -1.55", "S 1.69 -0.98 1.60", "S 1.61 -0.93 -1.48", "W -1.52 2.80 0.01", "S 0.00 1.95 1.60", "S 0.00 1.86 -1.48", "S -1.59 4.64 1.57", "S -1.58 4.62 -1.56", "W 1.58 2.78 0.03", "S 3.16 1.83 1.58", "S 3.14 1.81 -1.53", "S 1.59 4.63 1.57", "S 1.59 4.60 -1.55", "W -1.67 -2.75 -0.02", "S -0.01 -3.60 1.53", "S 0.00 -3.60 -1.55", "W 1.67 -2.72 0.01", "W -3.22 -0.07 -0.02", "S -1.70 -0.98 1.54", "S -1.70 -0.98 -1.58"], "top_of_the_path": ["K 0.02 0.01 1.89", "W 3.31 -0.07 0.21", "S 5.01 -0.99 1.59", "S 4.73 -0.92 -1.53", "S -3.16 1.80 1.62", "S -3.04 1.77 -1.43", "S 2.25 -1.30 1.98", "S 1.53 -0.89 -1.08", "W -1.56 2.92 0.16", "S 0.00 2.60 1.98", "S -0.01 1.76 -1.08", "S -1.64 4.82 1.58", "S -1.56 4.59 -1.56", "W 1.59 2.90 0.22", "S 3.21 1.85 1.70", "S 3.06 1.76 -1.37", "S 1.65 4.83 1.59", "S 1.57 4.56 -1.53", "W -1.75 -2.82 0.09", "S -0.02 -3.64 1.62", "S 0.01 -3.52 -1.44", "W 1.75 -2.81 0.16", "W -3.32 -0.11 0.10", "S -2.23 -1.28 1.85", "S -1.65 -0.95 -1.31"]}, "run_times": ["relaxation with r²SCAN+rVV10 in our DFT code (3 atoms): 5 s on 8 vCPUs (AMD EPYC).", "starting structures, relaxed by the learned potential PET-MAD-S 1.6 (80 atoms): 46 s on 4 vCPUs (AMD EPYC).", "r²SCAN+rVV10 relaxations in our DFT code, with searches for lower electronic states, 26 runs (80 to 81 atoms): 65 to 281 s each on 16 vCPUs (AMD EPYC).", "a search for resting places and paths, by the learned potential PET-MAD-S 1.6 (81 atoms): 358 s on 8 vCPUs (Intel Xeon).", "r²SCAN+rVV10 climbing elastic band in our DFT code, with a search for lower electronic states at its top (81 atoms): 629 s on 16 vCPUs (AMD EPYC).", "single points in our DFT code, with searches for lower electronic states, by r²SCAN+rVV10, rev-vdW-DF2, RPBE, 4 runs (1 to 81 atoms): 65 to 379 s each on 16 vCPUs (AMD EPYC, Intel Xeon).", "HSE06+rVV10 single point in our DFT code, started from r²SCAN+rVV10's, with searches for lower electronic states, 4 runs (1 to 81 atoms): 12 to 33 s each on one H200.", "single points in our DFT code, with searches for lower electronic states, by r²SCAN+rVV10 (80 atoms): 81 s on 16 vCPUs (Intel Xeon).", "r²SCAN+rVV10 relaxation of the solid metal in our DFT code (1 atoms): 13 s on 8 vCPUs (AMD EPYC)."]}